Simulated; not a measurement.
{"formula": "Pr2O3", "space_group": "P-3m1", "property": "relaxed structure and ground state", "method": {"name": "r²SCANh", "program": "our DFT code", "in_general": "The crystal is relaxed with density functional theory in our DFT code, a plane-wave PAW code, using r²SCANh, a hybrid of r²SCAN with a tenth of exact exchange, with spin. DFT starts from a learned potential's guess (PET-MAD or PET-OMat) where that lies near the starting structure, and from the starting structure too where the guess goes far. A few collinear magnetic orders are tried wherever a moment survives, and the relaxation keeps the starting symmetry unless such an order lowers it. All this is at 0 K, for perfectly ordered crystals, without zero-point energy, spin–orbit coupling, a Hubbard U or long-range dispersion forces. Here r²SCAN relaxes each crystal first and searches its magnetic orders. r²SCANh then relaxes it again on a coarser k-mesh, and its energy is corrected to the usual mesh by the change that r²SCAN shows between the two. That leaves an error of about 2 meV per atom in an insulator, and up to 20 in a metal. Where both functionals give a crystal no moments and a gap of over 0.15 eV, and r²SCAN shows that the coarser mesh displaces its structure, that is corrected in the same way.", "caveats": ["Holding 4f in the core can leave false steps in formation energy against La and Lu, which keep it in the valence. We haven't measured them in r²SCANh. A frozen 4f shell overstates the lanthanides' contraction. In our r²SCAN tests against measured cells, insulators' volumes were typically 2% too large with Pr or Nd and 1 to 2% too small with Dy to Tm, against 0.5% too large with Y, La or Lu.", "A structure of 1926 has it in P321. This is the accepted one, in P-3m1.", "Our PAW files hold the 4f electrons of Pr in the core, as those of a trivalent ion, so its 4f moments and levels are left out unless a method treats that shell by name."]}, "notes": ["Pr is calculated as trivalent, with its 4f electrons held in the core, so their moment and levels are left out. Its PAW file is pslibrary's, regenerated by Quantum ESPRESSO 7.5's atomic code with an added f projector that was set by agreement with VASP.", "Holding 4f in the core can leave false steps in formation energy against La and Lu, which keep it in the valence. We haven't measured them in r²SCANh. A frozen 4f shell overstates the lanthanides' contraction. In our r²SCAN tests against measured cells, insulators' volumes were typically 2% too large with Pr or Nd and 1 to 2% too small with Dy to Tm, against 0.5% too large with Y, La or Lu."], "structure": {"cell": {"a": 3.889, "c": 6.076}, "sites": [["Pr", "2d", "1/3", "2/3", 0.2475], ["O", "1a", 0, 0, 0], ["O", "2d", "1/3", "2/3", 0.6454]], "relaxed_in": "r²SCANh", "starting_structure": "a calculated one from the Materials Project", "before_relaxation": {"space_group": "P-3m1", "cell": {"a": 3.889, "c": 6.059}, "sites": [["Pr", "2d", "1/3", "2/3", 0.2472], ["O", "1a", 0, 0, 0], ["O", "2d", "1/3", "2/3", 0.6455]]}}, "values": {"volume_Å3_per_atom": 15.92, "density_g_per_cm3": 6.88, "formation_energy_eV_per_atom": -3.579, "band_gap_eV": 4.98, "least_direct_gap_eV": 5.32, "magnetic_order_without_4f_moments": "none"}, "notes_on_the_results": {"notes": ["Relaxed Pr₂O₃: space group P-3m1, 5 atoms in the primitive cell, 15.92 Å³ per atom, 6.88 g/cm³", "Neighbours: Pr has 7 O (3 at 2.34, 1 at 2.42 and 3 at 2.70 Å). O1 has 6 Pr at 2.70 Å. O2 has 4 Pr (3 at 2.34 and 1 at 2.42 Å). The shortest Pr–Pr distance is 3.75 Å.", "Formation energy: −3.579 eV per atom, from double hcp Pr (space group P6_3/mmc) and O₂ molecules.", "Magnetism: no moments. Pr's 4f moment is left out, since its 4f electrons are held in the core.", "r²SCAN had relaxed the crystal to 16.00 Å³ per atom.", "Band gap (r²SCANh): 4.98 eV, indirect, from Γ to K. The least direct gap is 5.32 eV, at K. On this structure r²SCAN's gap is 4.17 eV, and its least direct gap is 4.50 eV."]}, "run_times": {"this_calculation": ["Our DFT code, r²SCAN single point, 4 runs (5 atoms): from 2 s (48 k-points) to 7 s (576 k-points) on 4 vCPUs, summing to 17 s.", "Our DFT code, r²SCAN relaxation (5 atoms, 144 k-points, 7 steps): 11 s on 4 vCPUs (AMD EPYC).", "Our DFT code, r²SCANh relaxation (5 atoms, 48 k-points, 6 steps): 20 s on 16 vCPUs (AMD EPYC).", "Our DFT code, r²SCAN single point with band energies, 2 runs (5 atoms, 144 k-points): 4 s (bands at 100 k-points) and 4 s (bands at 8 k-points) on 4 vCPUs.", "Our DFT code, r²SCANh single point with band energies (5 atoms, 75 k-points, bands at 6 k-points): 14 s on 16 vCPUs (AMD EPYC).", "Together these used 11 vCPU-minutes."]}}